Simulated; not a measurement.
{"defect": "interstitial O", "place": "8.1 Å from the electrode's outer plane at interface 1, in the monoclinic ZrO₂", "stack": "monoclinic ZrO₂(010) between TiN(001) electrodes with 5.5 more O per nm²", "series": ["Interstitial O, in a stack of monoclinic ZrO₂(010) between TiN(001) electrodes with 5.5 more O per nm², by its depth"], "model": "The clean cell has 300 atoms and an area of 108 Å², with sides of 10.7 and 10.8 Å. It repeats the electrode and the oxide with no vacuum, so it's a shorted capacitor with two interfaces, whose outer planes of metal are 22.0 Å apart. The electrode is 5 atomic planes of rock-salt TiN(001). It's strained by +3.3% and −2.3% in the plane, to fit the oxide, which has r²SCAN's lattice. The oxide has 6 O atoms beyond its formula for each interface. From interface 1 to 2, its planes of 8 cations have 14, 16, 16, 16, 16, 16, 16 and 14 O atoms before, between and after them. The learned potential PET-MAD annealed its faces from 2200 K, with springs that kept the electrode whole and the layers from mixing. r²SCAN took the lowest of 3 such stacks, tried 14 local disturbances on it (none of the last round lowered it by over 0.06 eV), and relaxed its atoms and period. It is one model, and a real interface has many structures.", "method": "Plane-wave PAW DFT, with waves that fade out about a cutoff of 510 eV and end at 561, a shifted 2×2×1 k-mesh and 0.2 eV of Gaussian smearing, extrapolated to none. The meta-GGA r²SCAN and the screened hybrid HSE06 each relaxed all the atoms, and the meta-GGA LAK is a single point on r²SCAN's structures. Each functional's last run had a search for lower electronic states, and a free spin unless a note says otherwise. A hybrid gives the oxide the widest gap of these, and is the least suited to the metal. The learned potential PET-MAD relaxed 29 starts at this site. r²SCAN relaxed 3 of the resulting forms, and then the lowest with its ions moved as for a higher and a lower charge. HSE06 began from r²SCAN's lowest, from any near rival of another charge, and with those moves if a level lay near the Fermi level. Before r²SCAN's lowest form was chosen, another learned potential relaxed 64 distortions of the best so far, and r²SCAN relaxed 2 of the new forms that it gave. The lattice is the clean stack's. Every formation energy includes r²SCAN's step to a 4×4×1 mesh, which is −0.07 eV. The oxide's band edges are its bulk's in the same functional, lined up by the potential at its inner atoms. The cell is neutral, so any charge on the defect comes from the electrodes, whose Fermi level sets it. Every value is for this cell's 9.2 × 10¹³ defects per cm², with no correction to a lone defect. Inside the oxide that density favours smaller charges, lowers a positive defect's levels and raises a negative one's. No value has vibrations or temperature.", "known_errors": "Against 10 measured barriers for electrons, in stacks with stoichiometric interfaces, HSE06 was 1.34 eV off on average (42% of their size), mostly too low. That failed our check, as it did no better between like cases than predicting no change. Against 8 measured barriers for electrons, in stacks with oxidised interfaces, HSE06 was 0.80 eV off on average (25% of their size), mostly too low. That failed our check, as it did no better between like cases than predicting no change. A defect's shift of the barrier had the measured sign in 9 of 9 cases in HSE06, as a median over sites, though 7 of those medians were under 0.1 eV. No formation energy or size of a shift was checked. Where this model's barriers differ from a real gate's, a defect inside the oxide can take another charge there, and its energy differs by about its charge times that. In r²SCAN, doubling the cell's area (at one k-point) lowered the formation energies of charged defects inside the oxide by 0.07 to 0.21 eV in HfO₂ (four cases, averaging 3.5% of their mean size) and by 0.4 to 0.5 eV in SiO₂ (three, 23%). It moved two in amorphous Al₂O₃ by −0.1 and +0.7 eV, the second of which had rebuilt the small cell's glass, and two at an interface by up to 0.06 eV. A harder search, from other random starts, agreed within 0.02 eV in 22 of 23 sampled cases, and lowered one O vacancy in a glass by 1.4 eV (23%). Both used only PET-MAD. Further starts from another learned potential lowered 5 of 50 cases by over 0.1 eV, by a median of 0.4 eV (19%) and up to 4.8, and the method says whether this case had those. No search annealed, so a lower form can still be missed, above all in a glass.", "notes": ["By a continuum model that is good to about a factor of two, with a charge of −2 its periodic copies raise the formation energy by roughly 0.3 eV, against a lone defect's between the same electrodes.", "Only places within 3 to 4 Å of one void were tried."], "conventions": "A formation energy exchanges atoms with O₂ molecules. Edges and peaks count from the Fermi level, and the near atoms' places from the defect, with z rising through the oxide from interface 1 to 2. The barrier runs from the Fermi level to the oxide's conduction edge, and HSE06's is for its own relaxed stack. The bands' shift fades towards a far electrode because the two are shorted. A peak is one in the density of Kohn–Sham states on the oxide's atoms near the defect, between −5 and +2.8 eV, and isn't a charge transition level. An orbital of both spins that lay wholly on those atoms would count as two states. The defect's charge state counts from the clean site, and is inferred from the count of electrons, the spin and the electrode's gain of Bader electrons, where those agree. Other charge states are given if they were found within 0.7 eV in r²SCAN, or 0.35 in HSE06. The electrode's gain is a tenth to four fifths of the charge, since the oxide's polarisation offsets part of it, and its outer layer can take part.", "formation_energy_eV": {"HSE06": -0.56, "LAK": -0.77, "r²SCAN": -0.74}, "inferred_charge_state": {"HSE06": "−2", "LAK": "−2", "r²SCAN": "−2"}, "electron_barrier_of_the_clean_interface_eV": {"HSE06": 1.65, "LAK": 1.42, "r²SCAN": 1.39}, "agreement_of_the_functionals": {"formation_energy": "the same sign in all, with a spread of 0.21 eV, or 30% of its mean size"}, "relaxed_structure": {"HSE06": {"bonds_angstrom": {"O301": {"Zr183": 2.04, "Zr159": 2.11, "Zr180": 2.34}}, "new_bonds_between_host_atoms_angstrom": {"Zr156–O175": 2.24}, "largest_move_of_a_host_atom_angstrom": {"within 5 Å": 1.02, "beyond": 0.2}, "near_atoms_angstrom": {"O301": [0.0, 0.0, 0.0], "Zr183": [-0.96, 1.77, 0.36], "Zr159": [-0.21, -0.56, -2.02], "Zr180": [2.25, -0.65, 0.04], "O163": [1.67, 0.32, -1.67], "O175": [-1.75, 0.7, -1.48], "O199": [-0.27, 1.1, 2.23], "O170": [0.97, -2.17, -1.07], "O192": [1.18, -1.71, 1.59], "O195": [-1.52, -1.68, 1.68], "O165": [-1.7, -2.09, -0.97], "O188": [2.47, 1.02, 1.2], "Zr181": [-0.26, -3.0, 0.5], "Zr179": [-2.96, -0.81, 0.04], "O171": [0.25, 2.87, -1.06], "O187": [-2.73, 0.9, 1.12], "Zr207": [-0.22, -0.75, 3.1]}}, "r²SCAN": {"bonds_angstrom": {"O301": {"Zr183": 2.05, "Zr159": 2.12, "Zr180": 2.36}}, "new_bonds_between_host_atoms_angstrom": {"Zr156–O175": 2.24}, "largest_move_of_a_host_atom_angstrom": {"within 5 Å": 1.01, "beyond": 0.19}}}, "other_minima_without_the_electronic_search": {"r²SCAN": [{"eV_higher": 0.11, "bonded_to": "four Zr"}, {"eV_higher": 2.24, "bonded_to": "three Zr and one O"}]}, "electrons": {"HSE06": {"oxide_edges_nearest_the_defect_in_the_clean_stack_eV": {"valence": -3.53, "conduction": 1.68}, "those_edges_as_the_layer_of_defects_shifts_them_eV": {"valence": -3.04, "conduction": 2.17}, "peaks_that_it_adds_in_that_gap": [{"eV": -2.71, "state": "filled", "states_on_the_near_atoms": 1.6, "mostly_on": ["O301", "O163"]}], "bader_electrons_gained_by_the_electrode": -0.72, "bader_charges": {"O301": -1.31, "Zr183": 2.71, "Zr159": 2.71, "Zr180": 2.73}, "their_changes_from_the_clean_stack": {"Zr183": -0.02, "Zr159": -0.02, "Zr180": 0.0}, "spin_on_the_near_atoms_muB": 0.0, "shift_of_the_oxide's_bands_eV_by_distance_from_that_interface": {"4 Å": 0.33, "8 Å": 0.49, "12 Å": 0.4, "15 Å": 0.27, "18 Å": 0.12}}, "LAK": {"oxide_edges_nearest_the_defect_in_the_clean_stack_eV": {"valence": -2.82, "conduction": 1.46}, "those_edges_as_the_layer_of_defects_shifts_them_eV": {"valence": -2.33, "conduction": 1.95}, "peaks_that_it_adds_in_that_gap": [{"eV": -2.09, "state": "filled", "states_on_the_near_atoms": 2.9, "mostly_on": ["O301", "O163", "O175"]}], "bader_electrons_gained_by_the_electrode": -0.71, "bader_charges": {"O301": -1.3, "Zr183": 2.7, "Zr159": 2.7, "Zr180": 2.72}, "their_changes_from_the_clean_stack": {"Zr183": -0.02, "Zr159": -0.02, "Zr180": 0.0}, "spin_on_the_near_atoms_muB": 0.0, "shift_of_the_oxide's_bands_eV_by_distance_from_that_interface": {"4 Å": 0.34, "8 Å": 0.48, "12 Å": 0.41, "15 Å": 0.28, "18 Å": 0.14}}, "r²SCAN": {"oxide_edges_nearest_the_defect_in_the_clean_stack_eV": {"valence": -2.72, "conduction": 1.44}, "those_edges_as_the_layer_of_defects_shifts_them_eV": {"valence": -2.23, "conduction": 1.93}, "peaks_that_it_adds_in_that_gap": [{"eV": -1.84, "state": "filled", "states_on_the_near_atoms": 1.6, "mostly_on": ["O301", "O163"]}], "bader_electrons_gained_by_the_electrode": -0.68, "bader_charges": {"O301": -1.28, "Zr183": 2.67, "Zr159": 2.66, "Zr180": 2.69}, "their_changes_from_the_clean_stack": {"Zr183": -0.02, "Zr159": -0.02, "Zr180": 0.0}, "spin_on_the_near_atoms_muB": 0.0, "shift_of_the_oxide's_bands_eV_by_distance_from_that_interface": {"4 Å": 0.34, "8 Å": 0.49, "12 Å": 0.41, "15 Å": 0.28, "18 Å": 0.14}}}, "run_times": ["search of the defect's forms with the learned potential PET-MAD (301 atoms): 280 s on 16 vCPUs (Intel Xeon).", "relaxation with r²SCAN (300 atoms): 106 s on 16 vCPUs (AMD EPYC).", "single point with r²SCAN, 2 runs (300 atoms): 220 to 576 s each on 32 vCPUs (AMD EPYC).", "relaxation with r²SCAN, 5 runs (301 atoms): 616 to 1,255 s each on 32 vCPUs (AMD EPYC 9755).", "relaxations with a learned potential, and not DFT (301 atoms): 15 s on one shared H100.", "relaxation with r²SCAN, 2 runs (301 atoms): 39 to 51 s each on one H100.", "single point with r²SCAN, 2 runs (301 atoms): 17 to 45 s each on one H100.", "single point with HSE06 (300 atoms): 459 s on one H200.", "relaxation with HSE06 (300 atoms): 44 s on one H200.", "single point with HSE06, 2 runs (300 to 301 atoms): 235 to 239 s each on one H100.", "relaxation with HSE06 (301 atoms): 68 s on one H100.", "single point with LAK (300 atoms): 577 s on 32 vCPUs (AMD EPYC).", "single point with LAK (301 atoms): 48 s on one H100."]}